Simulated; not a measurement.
{"formula": "La8SiAs3Te4", "space_group": "R-3m", "property": "Bader charges", "method": {"name": "r²SCAN+rVV10, with Bader's analysis of the density", "program": "our DFT code", "known_error": "In our tests on over 100 crystals, our DFT code's and VASP's mean charges of an element differed by 0.01 e in the median, and by about 0.3 e at most, in perchlorates, where our DFT code's match a calculation with all the electrons."}, "notes": ["A Bader charge is not an oxidation state: in a salt it's usually smaller, and in an alloy it also counts how the atoms share the space.", "Our own script averages the atoms' charges, and gives any maximum of the density on a bond between two like atoms of a non-metal or metalloid to those atoms.", "Electrons between the atoms, as in an electride, count as an atom's unless the density has a maximum there.", "The values leave out spin–orbit coupling."], "structure": {"cell": {"a": 8.885, "c": 22.244}, "sites": [["La", "6c", 0, 0, 0.2585], ["La", "18h", 0.1653, 0.8347, 0.0748], ["Si", "3a", 0, 0, 0], ["As", "9e", 0.5, 0, 0], ["Te", "3b", 0, 0, 0.5], ["Te", "9d", 0.5, 0, 0.5]], "relaxed_in": "r²SCAN+rVV10", "starting_structure": "a calculated one from the Alexandria database"}, "values": {"mean_charges_e": {"La": 1.58, "Si": -1.94, "As": -1.79, "Te": -1.34}, "mean_basin_volumes_Å3": {"La": 23.9, "Si": 36.8, "As": 36.1, "Te": 42.6}}, "ground_state": {"method": "r²SCAN+rVV10", "program": "our DFT code", "energy_above_hull_meV_per_atom": 0, "magnetic_order": "none"}, "run_times": {"this_property": ["Our DFT code, r²SCAN+rVV10 single point with Bader charges (16 atoms, 432 k-points): 36 s on 16 vCPUs (AMD EPYC)."]}}